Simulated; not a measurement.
{"formula": "ZnTe", "space_group": "F-43m", "property": "a dopant's or impurity's charge states, levels and formation energy", "of": {"defect": "interstitial As"}, "series": ["Guests between the atoms in ZnTe (F-43m)", "As between the atoms in different crystals"], "results": {"r²SCAN+rVV10": {"method": {"name": "r²SCAN+rVV10 supercell at one k-point, searched from several starting structures in PBEsol, corrected for its size, and set against HSE06's band edges, with the energies of the states that are stable or nearly so from a larger supercell of 128 atoms", "program": "VASP 6.6.1 for the supercells and the alignment of the band edges, and our DFT code for the host's permittivities, gap in HSE06 and competing phases, with our own scripts for the search, the relaxations and the size correction", "known_error": "As it's run here, against 10 measured levels of interstitials (all in Si or Ge), this method was 0.08 eV off on average, or 7% of the gap (18% at worst), where guessing mid-gap is 27% off. Any that it didn't find in the gap (2) count as at its edge. That passed our mark. The tests of the method as it's run here weren't blind: the calculation, and our rules for which values count, were refined after results on those cases had been seen, though nothing was fitted to them. Localised holes have come out as much as 0.8 eV too deep, which for Zn in Ga₂O₃ was 108% of the measured depth. Formation energies were checked only for 8 interstitial 3d metals in Si, and were 0.43 eV (16%) from measured ones on average, and mostly too low.", "formation_energies": "They are VASP's, all lowered by 0.03 eV, which is our DFT code's difference from it on single points at a charge of −1, each with its own elements. That is because VASP's PAW files here are lighter."}, "values": {"host_band_gap_in_HSE06_eV": 2.32, "stable_charges": [1, 0, -1], "transition_levels": [{"charges": "+1/0", "rests_on": "the carrier's orbital in the distorted cell without it, which avoids self-interaction", "above_valence_band_eV": 0.98, "below_conduction_band_eV": 1.34}, {"charges": "0/-1", "rests_on": "the carrier's orbital in the distorted cell without it, which avoids self-interaction", "above_valence_band_eV": 1.17, "below_conduction_band_eV": 1.16, "kind": "hole localised at the defect"}], "formation_energy_with_fermi_level_at_valence_band_top_eV": {"+3": 2.21, "+2": 2.13, "+1": 2.08, "0": 3.06, "-1": 4.23}, "formation_energy_with_fermi_level_in_mid_gap_eV": 3.06, "growth_for_these_energies": {"favours_the_defect": "most", "chemical_potentials_from_elements_at_0_K_eV": {"As": 0.0}, "in_equilibrium_with": ["elemental As"]}, "unpaired_electrons": {"+1": 0, "0": 1, "-1": 0}}, "bader_charges": {"method": "Bader's partition of r²SCAN+rVV10's density in our DFT code, on VASP's structures and spins, in units of e. They are usually much smaller than formal charges.", "by_the_cell's_charge": {"+1": {"guest": -0.15, "nearest_neighbours": [{"element": "Zn", "count": 1, "mean_charge": 0.54, "in_the_perfect_crystal": 0.6}, {"element": "Te", "count": 2, "mean_charge": -0.39, "in_the_perfect_crystal": -0.6}]}, "−1": {"guest": -0.59, "nearest_neighbours": [{"element": "Zn", "count": 3, "mean_charge": 0.6, "in_the_perfect_crystal": 0.6}, {"element": "Te", "count": 1, "mean_charge": -0.48, "in_the_perfect_crystal": -0.6}]}}}, "second_code": {"method": "Our DFT code repeated the stable states in r²SCAN+rVV10 as single points on VASP's structures and spins, with its own PAW files and its own energies of the elements. It then searched each for a lower electronic state, with the spin free and the atoms held. The structures, the band edges, any change in a larger supercell and any hydrogen-like estimate are taken from the first calculation, so those aren't checked. For a localised carrier only the closed shell at its structure was repeated, since its energy is taken from that.", "levels_above_valence_band": {"(+1/0)": {"VASP_eV": 0.98, "dft_eV": 1.0, "difference_as_percent_of_the_gap": 0.8}, "(0/−1)": {"VASP_eV": 1.17, "dft_eV": 1.16, "difference_as_percent_of_the_gap": -0.4}}, "formation_energy_from_the_elements_in_mid_gap": {"VASP_eV": 3.09, "dft_eV": 3.06, "difference_as_percent": -0.9}, "search_by_charge": {"+1": "It found no state more than 0.05 eV lower.", "−1": "It found no state more than 0.05 eV lower."}}}, "HSE06": {"method": {"name": "HSE06 supercell at one k-point, with the atoms relaxed from where r²SCAN+rVV10 left them after a search in PBEsol, and corrected for its size, with r²SCAN+rVV10's changes of energy in a larger supercell of 128 atoms", "program": "Our DFT code, after the semilocal runs in VASP 6.6.1, with our own scripts for the search, the relaxations and the size correction", "known_error": "As it's run here, against 9 measured levels of interstitials (all in Si or Ge), this method was 0.13 eV off on average, or 12% of the gap (28% at worst), where guessing mid-gap is 26% off. Any that it didn't find in the gap (2) count as at its edge. That missed our pass mark, since it lacked over a fifth of the levels. It gave no value for 1 more. The tests of the method as it's run here weren't blind: the calculation, and our rules for which values count, were refined after results on those cases had been seen, though nothing was fitted to them. It usually binds a localised hole less deeply than the study in r²SCAN does."}, "values": {"host_band_gap_eV": 2.32, "stable_charges": [1, -1], "further_charges_may_be_stable": true, "transition_levels": [{"charges": "+1/-1", "above_valence_band_eV": 1.1, "below_conduction_band_eV": 1.22}]}, "second_code": {"method": "For a random sample, VASP repeated this study in HSE06 with its own PAW files, from the same structures of r²SCAN's, which it relaxed. It shares the host's gap, the step from the supercell's k-point to the valence-band top, the permittivity and r²SCAN's changes in a larger supercell. It tried only the spins that r²SCAN had, and made no search for a lower state.", "levels_above_valence_band": {"(+1/−1)": {"dft_eV": 1.1, "VASP_eV": 1.1, "difference_as_percent_of_the_gap": -0.2}}, "formation_energy_from_the_elements_in_mid_gap": {"dft_eV": 3.29, "VASP_eV": 3.25, "difference_as_percent": -1.2}}}, "DD-RSH-CAM": {"method": {"name": "DD-RSH-CAM supercell at one k-point, with the atoms relaxed from where r²SCAN+rVV10 left them after a search in PBEsol, and corrected for its size, with r²SCAN+rVV10's changes of energy in a larger supercell of 128 atoms", "program": "Our DFT code, after the semilocal runs in VASP 6.6.1, with our own scripts for the search, the relaxations and the size correction", "known_error": "As it's run here, against 9 measured levels of interstitials (all in Si or Ge), this method was 0.23 eV off on average, or 20% of the gap (54% at worst), and mostly too high, where guessing mid-gap is 26% off. Any that it didn't find in the gap (2) count as at its edge. That missed our pass mark, since it lacked over a fifth of the levels. It gave no value for 1 more. The tests of the method as it's run here weren't blind: the calculation, and our rules for which values count, were refined after results on those cases had been seen, though nothing was fitted to them. Localised holes have come out over 1 eV too deep, which for Li in MgO is over 150% of the measured depth."}, "values": {"host_band_gap_eV": 2.81, "stable_charges": [3, 1, -1], "further_charges_may_be_stable": true, "transition_levels": [{"charges": "+3/+1", "above_valence_band_eV": 0.13, "below_conduction_band_eV": 2.68}, {"charges": "+1/-1", "above_valence_band_eV": 1.28, "below_conduction_band_eV": 1.52}]}, "second_code": {"method": "For a random sample, VASP repeated this study in DD-RSH-CAM with its own PAW files, from the same structures of r²SCAN's, which it relaxed. It shares the host's gap, the step from the supercell's k-point to the valence-band top, the permittivity and r²SCAN's changes in a larger supercell. It tried only the spins that r²SCAN had, and made no search for a lower state."}}}, "agreement": "The functionals r²SCAN+rVV10, HSE06 and DD-RSH-CAM agree that this defect can turn positive (a donor level) or negative (an acceptor level), but not on its charges: in r²SCAN+rVV10 it is stable at a charge of +1, 0 and −1; in HSE06 at +1 and −1; in DD-RSH-CAM at +3, +1 and −1. A level counts here however deep it is, and needn't dope the crystal. Further charges may be stable in HSE06 and DD-RSH-CAM. The one level that can be compared is (+1/−1): HSE06 and DD-RSH-CAM put it 47% and 46% of the way up their gaps, and differ by 1% of the gap. These results aren't independent: the hybrids start from r²SCAN+rVV10's structures and spins, or from each other's, and try no other charge, and r²SCAN+rVV10 takes HSE06's band edges.", "formation_energy_from_the_elements_in_mid_gap": {"about": "The guest comes from its element at 0 K, and any atom that it replaces returns to its own, so no compound limits their chemical potentials. The Fermi level is in the middle of HSE06's gap, and each method has its own lowest charge there. The elements have r²SCAN's structures and magnetic orders in each method, but for weak moments and moves worth under 0.05 eV, and any change that r²SCAN found in a larger supercell is added in each. Unless it's noted otherwise, the r²SCAN and rev-vdW-DF2 values are VASP's, shifted by our DFT code's difference from it on single points in r²SCAN. The HSE06 value comes from the same code and supercells as its levels, with no dispersion forces. The rev-vdW-DF2 value comes from single points in VASP on r²SCAN's structures and spins, at each charge within 0.5 eV of the lowest in r²SCAN. HSE06's and rev-vdW-DF2's formation energies haven't been checked against measurements. The charge in mid-gap is 0 in r²SCAN+rVV10, −1 in HSE06.", "r²SCAN+rVV10": {"program": "VASP, shifted towards our DFT code", "charge": 0, "energy_eV": 3.06}, "HSE06": {"program": "our DFT code", "charge": -1, "energy_eV": 3.29, "by_charge_with_fermi_level_at_valence_band_top_eV": {"+1": 2.25, "−1": 4.45}}, "rev-vdW-DF2": {"no_value": "In r²SCAN the state in mid-gap has a localised carrier that this functional isn't expected to hold, so it wasn't run."}, "agreement": {"on_the_sign": "they agree", "spread_eV": 0.23, "spread_as_percent_of_the_mean_size": 7}}, "explaining_quantities": {"about": "These are for the first supercell, and the charges that came out stable, except those whose energy is only an estimate. Each functional relaxes from the last one's structure, and stops once it's predicted to gain under 8 meV more (16 in r²SCAN, after its first step), so distances may be a few hundredths of an Å off its own minimum, or still the last one's. One k-point can split bonds that should be equal, by as much as 6% for a soft centre in a narrow gap, and so a splitting of that size doesn't show a real distortion. A guest's move off its site may be false too. Orbitals are Kohn–Sham ones at the supercell's one k-point, which misses the band edges, and count from that functional's own valence-band top with no correction for the cell's charge, so they aren't transition levels. The nearest atoms needn't all be bonded.", "host_band_edges_on_r²SCAN+rVV10's_structure_with_the_mean_potentials_aligned": {"r²SCAN+rVV10": {"valence_band_top_eV": 0.0, "conduction_band_bottom_eV": 1.84}, "HSE06": {"valence_band_top_eV": -0.28, "conduction_band_bottom_eV": 2.05}}, "host_static_permittivity_in_r²SCAN_principal_values": [10.3, 10.3, 10.3], "r²SCAN+rVV10": {"moments_and_shares": "within VASP's atomic spheres", "by_charge": {"+1": {"nearest_atoms_Å": {"Zn": [2.31, 3.14], "Te": [2.62, 2.68]}, "largest_move_of_a_host_atom_Å": 0.99, "the_cell's_moment_μB": 0, "highest_filled_orbital": {"eV": 0.06, "percent_on_the_guest": 25}, "lowest_empty_orbital": {"eV": 1.55, "percent_on_the_guest": 35}}, "0": {"nearest_atoms_Å": {"Zn": [2.34, 2.65, 2.67], "Te": [2.59]}, "largest_move_of_a_host_atom_Å": 1.32, "percent_of_the_trapped_carrier_on_the_guest": 30}, "-1": {"nearest_atoms_Å": {"Zn": [2.31, 2.48, 2.49], "Te": [2.69]}, "largest_move_of_a_host_atom_Å": 1.44, "the_cell's_moment_μB": 0, "highest_filled_orbital": {"eV": 0.72, "percent_on_the_guest": 21}, "lowest_empty_orbital": {"eV": 2.62, "percent_on_the_guest": 0}}}}, "HSE06": {"moments_and_shares": "Hirshfeld's and Voronoi's, in our DFT code", "by_charge": {"+1": {"nearest_atoms_Å": {"Zn": [2.33, 3.15], "Te": [2.6, 2.65]}, "largest_move_of_a_host_atom_Å": 1.0, "the_cell's_moment_μB": 0, "highest_filled_orbital": {"eV": 0.07, "percent_on_the_guest": 25}, "lowest_empty_orbital": {"eV": 2.14, "percent_on_the_guest": 32}}, "-1": {"nearest_atoms_Å": {"Zn": [2.32, 2.48, 2.48], "Te": [2.68]}, "largest_move_of_a_host_atom_Å": 1.47, "the_cell's_moment_μB": 0, "highest_filled_orbital": {"eV": 0.77, "percent_on_the_guest": 21}, "lowest_empty_orbital": {"eV": 3.16, "percent_on_the_guest": 0}}}}, "DD-RSH-CAM": {"moments_and_shares": "Hirshfeld's and Voronoi's, in our DFT code", "by_charge": {"+3": {"nearest_atoms_Å": {"Zn": [2.82, 2.92, 2.92, 2.95], "Te": [2.87, 2.87, 2.97, 3.02, 3.14, 3.14]}, "largest_move_of_a_host_atom_Å": 0.35, "the_cell's_moment_μB": 0, "highest_filled_orbital": {"eV": -0.25, "percent_on_the_guest": 1}, "lowest_empty_orbital": {"eV": 1.48, "percent_on_the_guest": 34}}, "+1": {"nearest_atoms_Å": {"Zn": [2.35, 3.15], "Te": [2.59, 2.64]}, "largest_move_of_a_host_atom_Å": 1.01, "the_cell's_moment_μB": 0, "highest_filled_orbital": {"eV": 0.14, "percent_on_the_guest": 26}, "lowest_empty_orbital": {"eV": 2.47, "percent_on_the_guest": 31}}, "-1": {"nearest_atoms_Å": {"Zn": [2.33, 2.49, 2.49], "Te": [2.67]}, "largest_move_of_a_host_atom_Å": 1.47, "the_cell's_moment_μB": 0, "highest_filled_orbital": {"eV": 0.83, "percent_on_the_guest": 22}, "lowest_empty_orbital": {"eV": 3.54, "percent_on_the_guest": 0}}}}}, "structure": {"host": {"relaxed_in": "r²SCAN+rVV10", "relaxed_by": "our DFT code", "cell": {"a": 6.081}, "sites": [["Zn", "4a", 0, 0, 0], ["Te", "4c", 0.25, 0.25, 0.25]], "starting_structure": "a measured one from the Crystallography Open Database"}, "defect_in_r²SCAN+rVV10": {"supercell_vectors_Å": [[9.122, 0.0, -9.122], [0.0, 9.122, -9.122], [9.122, 9.122, 0.0]], "the_16_nearest_atoms_from_the_guest_by_charge_Å": {"+1": [["Zn", 2.06, 0.85, 0.63], ["Te", -0.87, -0.62, 2.39], ["Te", -0.54, 2.48, -0.85], ["Zn", -2.2, -2.15, 0.65], ["Zn", 1.09, -1.98, -2.35], ["Zn", -2.06, 0.98, -2.4], ["Te", 3.09, -0.67, -1.19], ["Te", -0.44, -3.5, -0.82], ["Te", -3.6, -0.54, -0.88], ["Te", -0.44, -0.5, -3.89], ["Zn", 1.02, -2.0, 3.68], ["Te", 2.71, 2.59, 2.27], ["Zn", -2.11, 1.22, 3.78], ["Zn", -1.98, 4.02, 0.76], ["Zn", 1.17, 3.98, -2.39], ["Te", 2.56, -3.46, 2.11]], "0": [["Zn", 0.58, 2.18, -0.62], ["Te", -1.84, 0.15, 1.82], ["Zn", 0.63, -1.08, 2.34], ["Zn", -2.36, -1.07, -0.63], ["Te", 2.16, 0.43, -2.16], ["Te", -0.91, -2.65, -2.17], ["Te", 2.17, -2.67, 0.9], ["Zn", 0.62, -1.08, -3.65], ["Zn", 3.65, -1.09, -0.63], ["Zn", 0.6, -4.14, -0.61], ["Te", 2.11, 3.53, 0.94], ["Te", -0.97, 3.55, -2.15], ["Te", 2.09, 0.44, 3.92], ["Te", -3.94, 0.44, -2.1], ["Zn", -2.73, 2.36, 2.69], ["Zn", 3.63, 1.97, 2.42]], "-1": [["Zn", 0.51, 2.19, -0.5], ["Zn", -2.19, -0.97, -0.65], ["Zn", 0.67, -0.97, 2.19], ["Te", -1.9, 0.11, 1.91], ["Te", 2.11, 0.36, -2.11], ["Te", -0.9, -2.75, -2.19], ["Te", 2.2, -2.75, 0.9], ["Zn", 0.63, -1.17, -3.64], ["Zn", 3.65, -1.16, -0.63], ["Te", -0.95, 3.52, -2.15], ["Te", 2.16, 3.51, 0.95], ["Zn", 0.64, -4.18, -0.63], ["Zn", -2.67, 2.33, 2.66], ["Te", -3.9, 0.4, -2.12], ["Te", 2.13, 0.4, 3.91], ["Zn", -2.42, 1.94, -3.65]]}}}, "notes": {"on all the methods": ["Charges from +3 to −3 were calculated, in a supercell of 54 atoms whose images lie 12.9 Å apart. There, at one mean-value k-point, away from Γ, VASP relaxed 98 defect structures with PBEsol, and then, with r²SCAN+rVV10, the best at each charge that the defect held. A relaxation stops, often at its first step in the second functional, once it is predicted to gain under 4 meV more in the first or 8 meV in the second (16 after its first step), and that gain is counted. One that runs out of steps may have up to 50 meV left. The size correction (after Kumagai and Oba) uses a static permittivity of 10.3. Of the structures in PBEsol, 52 began from random places, at charges of +3, +2, +1, 0 and −1. Where PBEsol left other forms near the best there, the lowest few were relaxed in r²SCAN+rVV10 too. Last, ten in PBEsol began from the best structure of a nearby charge. That stage, with its finds carried to nearby charges, lowered the first supercell's own state by 0.08 eV at +2. Since the first supercell's size can decide between close structures, one more of them, at a charge of 0, was relaxed in r²SCAN+rVV10 in a larger one too. No clearly lower state came of that.", "Only its likeliest places and some random ones were calculated, so a lower one may have been missed.", "A guest that takes a host atom's site, and leaves that atom between the others, can count as this defect too, but the search often misses such forms. The values aren't compared with those of the two as separate defects, which may cost less.", "Only the nearest neighbours are listed, so longer bonds may be left out.", "Every value leaves out spin–orbit coupling, which in r²SCAN+rVV10 narrows the host's gap by 0.27 eV (15%).", "The host was relaxed with its symmetry kept. On a coarser k-mesh that both codes took, VASP's gap with the supercell's PAW files differs from our DFT code's in HSE06 by −0.140 eV (−6.0%), and in DD-RSH-CAM by −0.109 eV (−3.9%). The conduction-band bottom is set by our DFT code's gap, so depths below it from VASP's cells would change by as much against VASP's own.", "DD-RSH-CAM's share of exact exchange comes from the electronic permittivity in r²SCAN, and wasn't made self-consistent. Fitted to the screening in the random-phase approximation on r²SCAN's bands, its inverse range is 1.19 Å⁻¹.", "The search can still miss a lower structure. In 91 settled defects of a random sample, twelve further random starting structures at each charge that they held lowered the least energy at some Fermi level by over 0.1 eV in 11, in r²SCAN's first supercell. The median of those falls was 0.4 eV (17% of the gap), and the largest 1.9 eV. Counting unstable charges too, 27 of 424 states fell by over 0.1 eV. This record's values include no such further random structures.", "At a charge of +2, the stage with random starts replaced the search's earlier state, for a gain of under 0.5 eV. That earlier state didn't go on to any larger supercell or hybrid, where it could be the lower. ", "To scale any error here, 0.1 eV is 4.3% of this crystal's gap in HSE06. The tests and other runs of ours that the methods' notes cite mostly used earlier builds of the programs."], "on r²SCAN+rVV10": ["Aligned by the mean electrostatic potential, HSE06's valence-band top lies 0.28 eV below r²SCAN+rVV10's, and its conduction-band bottom 0.21 eV above r²SCAN+rVV10's, whose gap is 1.84 eV with the supercell's settings. Unless it is said below, a deep level stays put while those edges move, so its depth changes by that edge's shift.", "With r²SCAN+rVV10, VASP also relaxed the states that are stable or nearly so in a larger supercell, of 128 atoms whose images lie 17.2 Å apart, and corrected them likewise. That changed their energies by −0.07 eV at +3, +0.02 eV at +2, +0.01 eV at +1, +0.16 eV at 0, +0.18 eV at 0 with the hole trapped and +0.10 eV at −1. The results include those changes, while the structures and the relaxation that follows a capture are the first cell's. Any other charge takes the change of the nearest one that was repeated without a trapped carrier. Counting from the valence-band top, the first cell alone gave (+1/0) unsettled at 0.81 eV; (0/−1) at 1.25 eV. A still larger cell might move (+1/0) and the formation energy by up to as much again, either way.", "At the level (0/−1) the hole is localised on and around one As (one with 3 Zn neighbours). Its energy is taken from the orbital that it empties, in the distorted cell with that orbital filled, since r²SCAN would spread it out, and moves with the valence-band top from r²SCAN to HSE06.", "At a charge of −1, it has 3 Zn at 2.31 to 2.49 Å and 1 Te at 2.69 Å, and one Te atom has moved 1.4 Å away from it, and two Te have formed a bond of 3.16 Å. At a charge of +1, it has 1 Zn at 2.31 Å and 2 Te at 2.62 to 2.68 Å, and one Zn atom has moved 1.0 Å away from it. At a charge of 0 the defect has the localised hole. 30% of its orbital is on one As, with 34% in all on two Te nearby. The As's 3 bonds to Zn, of 2.31 to 2.49 Å, lengthen by between 0.03 and 0.19 Å.", "At a charge of +3 it or the atoms near it can rearrange, but the best such structure that was found misses being stable by 0.14 eV where it comes nearest: it has 4 Zn at 2.76 to 2.89 Å and 6 Te at 2.93 to 3.17 Å.", "The following capture's numbers are only for information, and aren't settled, since the carrier is loosely trapped, and in an earlier test in GaN such a one's emission came out 0.8 eV too low, or 23% of its gap. At a charge of 0 the defect can capture an electron from the conduction-band bottom, which frees 1.16 eV. The atoms then move, by 4.0 amu^½ Å in mass-weighted distance, and give 0.28 eV to phonons, so the emission peaks at 0.87 eV. Of that relaxation, 0.07 eV is the correction for the cell's size, mostly for the ions' polarisation beyond it. The motion and its forces are only those within the cell. By the forces that set off that motion, the phonons' mean energy is 16 meV, and so the Huang–Rhys factor is 17. That makes the band 0.16 eV wide at half its height in the cold, and 0.29 eV at 300 K. The two states' parabolas cross 0.67 eV up, which is the classical barrier to capture without light. Any error in HSE06's gap passes into these energies.", "With the Fermi level at the valence-band top, the formation energy is 8.06 eV at a charge of −2 and 10.82 eV at −3. By these runs those charges are never stable, and in a larger cell the defect may not keep them.", "The size correction reaches 1.7 eV in the first supercell, so the energy at a charge of +3 is less sure. In GaN, two holes that spread as far over their neighbours as this one still came out about 0.2 eV too deep, or 6% of its gap, in the larger supercell. The charge 0 is stable by only 0.09 eV, which is within this method's error, so it may not be stable at all.", "The chemical potentials rest on energies at 0 K in r²SCAN+rVV10, by our DFT code, of the elements, the host and any competing phases, each relaxed within its symmetry and searched for lower magnetic states in small cells. Those phases were picked from lists of known and predicted crystals by earlier calculations and learned potentials' estimates, so one may have been missed. Unmeasured cells that seem to be only the host with a little of the guest weren't counted."], "on HSE06": ["Our DFT code then relaxed the perfect cell and eight of the defect's structures in HSE06, on the same lattice but without dispersion forces. The perfect cell's atoms hardly moved. The valence-band top is the perfect cell's highest level, moved by HSE06's step from its k-point to the true top, and the gap of 2.3 eV is HSE06's by our DFT code.", "At each structure's end our DFT code searched for a lower electronic state, with the net spin free. The atoms were held in that search, so it can miss a state that is lower only once they have moved. For the states that count it found none more than 0.03 eV lower.", "With r²SCAN+rVV10, VASP also relaxed the states that are stable or nearly so in a larger supercell, of 128 atoms whose images lie 17.2 Å apart, and corrected them likewise. That changed their energies by −0.07 eV at +3, +0.02 eV at +2, +0.01 eV at +1, +0.18 eV at 0 and +0.10 eV at −1. HSE06 wasn't run in that cell, and its energies at those charges are given the same changes. A still larger cell might move a level by up to as much again, either way. Any other charge takes the change of the nearest one that was repeated without a trapped carrier. Where its own hole is spread and not trapped, that state takes the change of the one without it.", "As the Fermi level rises through the gap, the defect's charge goes from +1 to −1. (+1/−1) lies 1.10 eV above the valence-band top and 1.22 eV below the conduction-band bottom. It takes more than one electron at once, but there the charge 0 lies 0.01 eV higher, so near that a negative U isn't shown.", "Counting from the valence-band top, the study from r²SCAN+rVV10's energies, in the same gap, has (+1/0) at 0.99 eV; (0/−1) at 1.17 eV. That study's energy at a charge of 0 isn't plain r²SCAN's, whose self-interaction tends to spread a carrier. The trapped hole's energy is taken from its orbital, as calculated in the same structure without that carrier.", "At a charge of −1, it has 3 Zn at 2.32 to 2.48 Å and 1 Te at 2.68 Å, and one Te atom has moved 1.5 Å away from it, and two Te have formed a bond of 3.14 Å. At a charge of +1, it has 1 Zn at 2.33 Å and 2 Te at 2.60 to 2.65 Å, and one Zn atom has moved 1.0 Å away from it.", "At a charge of +3 it can rearrange, but the best such structure that was found misses being stable by 0.19 eV where it comes nearest: it has 4 Zn at 2.78 to 2.92 Å and 6 Te at 2.88 to 3.15 Å.", "The defect's own relaxation in HSE06 gained 0.03 eV at +3, 0.01 eV at +2, 0.01 eV at +1, 0.01 eV at 0, 0.02 eV at −1, 0.01 eV at −2 and 0.00 eV at −3. With self-interaction taken out, the study in r²SCAN traps a hole 1.17 eV from the valence-band top, at a charge of 0. Methods can differ by half an eV or more on such a carrier, even on one structure.", "The following capture's numbers are only for information, and aren't settled, since one of its two states isn't counted as stable. At a charge of +1 the defect can capture an electron from the conduction-band bottom, which frees 1.21 eV. The atoms then rearrange, by 21.9 amu^½ Å in mass-weighted distance, and give 1.04 eV to phonons, so the emission peaks at 0.17 eV. Of that relaxation, 0.06 eV is the correction for the cell's size, mostly for the ions' polarisation beyond it. The motion and its forces are only those within the cell. An atom moves by 1.5 Å or more, even to the nearest copy of the final structure. By the forces that set off that motion, the phonons' mean energy is 11 meV, and so the Huang–Rhys factor is 93. That makes the band 0.25 eV wide at half its height in the cold, and 0.55 eV at 300 K. The two states' parabolas cross 0.01 eV up, which is the classical barrier to capture without light. Any error in HSE06's gap passes into these energies. This capture is at the level (+1/0), 1.11 eV above the valence-band top and 1.21 eV below the conduction-band bottom. That isn't among the levels above, since the state at a charge of 0 misses being stable by 0.01 eV where it comes nearest. In that state, with one unpaired electron and 63% of the atoms' spin on one As and one Te, it has 3 Zn at 2.36 to 2.69 Å and 1 Te at 2.57 Å, and one Te atom has moved 1.3 Å away from it, and two Te have formed a bond of 3.22 Å."], "on DD-RSH-CAM": ["Our DFT code then relaxed the perfect cell and eight of the defect's structures in DD-RSH-CAM, on the same lattice but without dispersion forces. The perfect cell's atoms hardly moved. The valence-band top is the perfect cell's highest level, moved by DD-RSH-CAM's step from its k-point to the true top, and the gap of 2.8 eV is DD-RSH-CAM's by our DFT code. DD-RSH-CAM's share of exact exchange falls from 100% at short range to 13% at long range, which is the inverse of the crystal's electronic permittivity, and is half way between at 0.4 Å.", "At each structure's end our DFT code searched for a lower electronic state, with the net spin free. The atoms were held in that search, so it can miss a state that is lower only once they have moved. For the states that count it found none more than 0.03 eV lower.", "With r²SCAN+rVV10, VASP also relaxed the states that are stable or nearly so in a larger supercell, of 128 atoms whose images lie 17.2 Å apart, and corrected them likewise. That changed their energies by −0.07 eV at +3, +0.02 eV at +2, +0.01 eV at +1, +0.18 eV at 0 and +0.10 eV at −1. DD-RSH-CAM wasn't run in that cell, and its energies at those charges are given the same changes. A still larger cell might move a level by up to as much again, either way. Any other charge takes the change of the nearest one that was repeated without a trapped carrier. Where its own hole is spread and not trapped, that state takes the change of the one without it.", "As the Fermi level rises through the gap, the defect's charge goes from +3 to +1, then −1. (+3/+1) lies 0.13 eV above the valence-band top and 2.68 eV below the conduction-band bottom. It takes more than one electron at once, but there the charge +2 lies 0.04 eV higher, so near that a negative U isn't shown. (+1/−1) lies 1.28 eV above the valence-band top and 1.52 eV below the conduction-band bottom. It takes more than one electron at once, but there the charge 0 lies 0.03 eV higher, so near that a negative U isn't shown.", "Counting from the valence-band top, the study from r²SCAN+rVV10's energies, in HSE06's gap of 2.3 eV, has (+1/0) at 0.99 eV; (0/−1) at 1.17 eV. That puts (+1/0) 1.34 eV and (0/−1) 1.16 eV below HSE06's conduction-band bottom. That study's energy at a charge of 0 isn't plain r²SCAN's, whose self-interaction tends to spread a carrier. The trapped hole's energy is taken from its orbital, as calculated in the same structure without that carrier.", "At a charge of −1, it has 3 Zn at 2.33 to 2.49 Å and 1 Te at 2.67 Å, and one Te atom has moved 1.5 Å away from it, and two Te have formed a bond of 3.15 Å. At a charge of +1, it has 1 Zn at 2.35 Å and 2 Te at 2.59 to 2.64 Å, and one Zn atom has moved 1.0 Å away from it. At a charge of +3, it has 4 Zn at 2.82 to 2.95 Å and 6 Te at 2.87 to 3.14 Å.", "The defect's own relaxation in DD-RSH-CAM gained 0.06 eV at +3, 0.03 eV at +2, 0.03 eV at +1, 0.01 eV at 0, 0.03 eV at −1, 0.02 eV at −2 and 0.01 eV at −3. With self-interaction taken out, the study in r²SCAN traps a hole 1.17 eV from the valence-band top, at a charge of 0. Methods can differ by half an eV or more on such a carrier, even on one structure.", "The following capture's numbers are only for information, and aren't settled, since one of its two states isn't counted as stable. At a charge of +1 the defect can capture an electron from the conduction-band bottom, which frees 1.49 eV. The atoms then rearrange, by 22.3 amu^½ Å in mass-weighted distance, and give 1.08 eV to phonons, so the emission peaks at 0.42 eV. Of that relaxation, 0.06 eV is the correction for the cell's size, mostly for the ions' polarisation beyond it. The motion and its forces are only those within the cell. An atom moves by 1.5 Å or more, even to the nearest copy of the final structure. By the forces that set off that motion, the phonons' mean energy is 11 meV, and so the Huang–Rhys factor is 94. That makes the band 0.26 eV wide at half its height in the cold, and 0.56 eV at 300 K. The two states' parabolas cross 0.04 eV up, which is the classical barrier to capture without light. Any error in DD-RSH-CAM's gap passes into these energies. This capture is at the level (+1/0), 1.31 eV above the valence-band top and 1.49 eV below the conduction-band bottom. That isn't among the levels above, since the state at a charge of 0 misses being stable by 0.03 eV where it comes nearest. In that state, with one unpaired electron and 63% of the atoms' spin on one As and one Te, it has 3 Zn at 2.37 to 2.69 Å and 1 Te at 2.57 Å, and one Te atom has moved 1.3 Å away from it, and two Te have formed a bond of 3.23 Å.", "That near the valence-band top, and at so high a charge, (+3/+1) may not lie in the gap at all, given the error of the correction for the cell's size. The search stops at a charge of +3, though the defect may have more electrons to lose. So a level may be missing where the Fermi level is low."]}, "run_times": ["HSE06 single point, with a search for lower states, in our DFT code, 2 runs (54 to 55 atoms): 268 to 269 s each on 8 vCPUs (AMD EPYC).", "HSE06 relaxation, with a search for lower states, in our DFT code, 10 runs (54 to 55 atoms): 138 to 1,358 s each on 8 vCPUs (AMD EPYC, Intel Xeon).", "HSE06 band edges of the host in our DFT code (2 atoms): 6 s on 16 vCPUs (AMD EPYC).", "DD-RSH-CAM single point, with a search for lower states, in our DFT code, 2 runs (54 to 55 atoms): 371 to 461 s each on 8 vCPUs (AMD EPYC, Intel Xeon).", "DD-RSH-CAM relaxation, with a search for lower states, in our DFT code, 10 runs (54 to 55 atoms): 108 to 1,690 s each on 8 vCPUs (AMD EPYC, Intel Xeon).", "DD-RSH-CAM band edges of the host in our DFT code (2 atoms): 7 s on 16 vCPUs (AMD EPYC).", "HSE06 single point of a reference in our DFT code (2 atoms): 28 s on 8 vCPUs (AMD EPYC).", "r²SCAN+rVV10 single point, with a search for lower states, in our DFT code, 4 runs (54 to 55 atoms): 44 to 172 s each on 8 vCPUs (AMD EPYC, Intel Xeon).", "r²SCAN+rVV10 single point of a reference in our DFT code (2 atoms): 8 s on 8 vCPUs (Intel Xeon)."]}